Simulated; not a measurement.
{"formula": "VCr2Ga", "space_group": "Ama2", "property": "magnetic moments under pressure", "method": {"name": "r²SCAN, from cells of slightly less and more volume with the shape and atoms relaxed, at 0 K", "program": "dft", "known_error": "In our tests of r²SCAN on three strongly magnetic metals, the net moment's fall with pressure was within 12% of the measured one in two of them, but three times too small in YFe₂, and in 29 crystals whose d ln m/d ln V was 1 or more, another meta-GGA found no magnetic order in half, and typically differed by a factor of two in the rest."}, "notes": ["r²SCAN can give V, Cr or Mn moments that are too large, or that the real metal lacks, and may then make it far too soft. In one test, on ten metals in which a third or more of the atoms were of those elements and had at least 1 μB, three bulk moduli were 24 to 43% below the measured ones, and the rest within 18%.", "The remaining notes are on the crystal's structure and ground state.", "r²SCAN puts the magnetic metals Cr, Fe and Co too low in energy beside many of their compounds, so one that has been made can seem unstable, most of all where that element is among its competing phases.", "r²SCAN can give a metal moments that are too large, or that the real one lacks, and can choose the wrong order.", "r²SCAN's large moments on Cr made several metals' volumes over 5% too large in our tests."], "caution": "The crystal's structure or ground state is in some doubt; see the notes after the results.", "values": {"log_moment_slope_with_log_volume": 1.36, "hydrostatic_bulk_modulus_GPa": 104}, "structure": {"cell": {"a": 4.832, "b": 6.831, "c": 6.81}, "sites": [["V", "4b", 0.25, 0.1248, 0], ["Cr", "4a", 0, 0, 0.3772], ["Cr", "4b", 0.25, 0.3699, 0.2592], ["Ga", "4b", 0.25, 0.2459, 0.6293]], "relaxed_in": "r²SCAN", "starting_structure": "a calculated one from the Open Quantum Materials Database"}, "ground_state": {"method": "r²SCAN", "program": "dft", "energy_above_hull_meV_per_atom": 59, "magnetic_order": "ferrimagnetic", "kind_of_order_is_decided_in_this_method": false}, "notes_on_the_results": {"notes": ["With 2% less and more volume (steps of 0.02 in ln V), and the shape and atoms relaxed, in the same magnetic order, the pressure changes by +2.16 and −1.99 GPa, which is a bulk modulus of 104 GPa. Each 1% of volume changes a by 0.32%, b by 0.34% and c by 0.33%.", "The integral of the spin density's size, which is 2.13 μB per atom, changes by −2.80% when squeezed and by +2.65% when stretched, so d ln m/d ln V is 1.36. The net moment changes by −0.013 and +0.014 μB per formula unit.", "The remaining notes are on the crystal's structure and ground state.", "Another structure of this formula, one built by analogy with a form of Mn₂VGa, in space group Fm-3m, lies 43 meV per atom below the crystal.", "The magnetic order is undecided, since the lowest states are too close to rank with confidence.", "In its magnetic order, a distortion strains the crystal by up to 0.6% and shifts atoms by up to 0.06 Å, which is averaged out in the structure that is given."]}, "run_times": {"this_property": ["r²SCAN relaxation in a fixed cell, 7 runs (8 atoms, 768 k-points, spin-polarised): from 47 s (1 step) to 1.8 min (5 steps) on 16 vCPUs (AMD EPYC), summing to 9.6 min."]}}